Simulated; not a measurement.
{"material": "Ag(111) on KMgF₃(110) (cubic perovskite structure)", "family": "metal films on oxides and halides", "design": {"metal": "Ag(111)", "substrate": "KMgF3(110)"}, "interface": "Ag(111) on KMgF₃(110) (cubic perovskite structure)", "metal_structure": "fcc", "model": "A clean film on a clean face, at 0 K. It is strained to a common cell with at least six of its atoms to a layer, and never to a smaller one or a multiple of that, even where the two lattices match, so it usually meets the face at many different sites. The work of adhesion is the work to part them, or twice the metal's surface energy if that is less. The contact angle follows from it by the Young–Dupré equation.", "method": "r²SCAN+rVV10 with PAW at 450 eV, in the DFT code. The learned potential PET-MAD searched for the face's reconstruction and the film's placing, and DFT relaxed the lowest that it found, with the ceramic's lower half held and the film's outer layers rigid. There is no dipole correction. Each material's crystal and surface energy, and an insulator's band edges, were calculated once beforehand, and aren't among this design's timed runs.", "check_against_measurements": {"summary": "The work of adhesion was compared with published wetting, mostly read at second hand (Harding 1970, Ogino 1973, Li 1992, Gladkikh 2015, and others). Nearly all is of liquid drops, whose works were divided by 0.78, the median ratio of the liquids' measured tensions to the calculated surface energies. On 46 pairs, changes were 0.73 J/m² off, against 0.84 for predicting none, but changes of substrate alone were no better than predicting none, and Fe, Co and Ni on silica came out about 1 J/m² too low. So the least change is supported only for a change of metal. A single contact angle, fitted to all pairs, does better, at 0.60. Pairs that reacted in the laboratory were left out, though some are allowed here, such as Ti on MgO. The angle was not scored, and the height and the barrier are unchecked. Three pairs that were found later, on Y₂O₃ and BaTiO₃, were missed by 0.4 to 0.6 J/m², and leave those figures nearly as they are. Only 16 of the listed crystals were compared, so the rest are unchecked, as are films of Sb, Bi and compounds.", "properties": {"work of adhesion": {"bar": "missed, with an error in a change of 0.73 J/m² where at most 0.45 was allowed, and 73% of signs right where 80% were needed", "least_change_taken_as_resolved": "0.8 J/m²"}}, "failed": {"a work of adhesion's change between two substrates": "an error in a change of 0.68 J/m², against a bar of 0.45 and 0.60 for predicting no change"}}, "warnings": ["This face is polar, so half of its outermost plane was moved to the slab's other side. A real one may be compensated otherwise."], "work_of_adhesion_J_per_m2": 0.44, "work_to_part_J_per_m2": 0.44, "work_to_part_before_sides_relax_J_per_m2": 0.46, "work_to_part_by_PET_MAD_J_per_m2": 0.24, "given_back_as_sides_relax_J_per_m2": {"film": 0.0, "ceramic": 0.01}, "contact_angle_degrees": 130, "metal_surface_energy_J_per_m2": 1.24, "ceramic_surface_energy_mean_of_both_faces_J_per_m2": 0.98, "first_layer_above_highest_ceramic_atom_angstrom": 2.39, "first_layer_to_nearest_ceramic_atom": {"Ag–F": {"least_angstrom": 2.47, "mean_angstrom": 3.06, "film_atoms": 16, "film_atoms_near_the_least": 5, "near_means_within_angstrom": 0.35}, "Ag–K": {"least_angstrom": 3.55, "mean_angstrom": 3.93, "film_atoms": 16, "film_atoms_near_the_least": 7, "near_means_within_angstrom": 0.35}, "Ag–Mg": {"least_angstrom": 3.7, "mean_angstrom": 4.13, "film_atoms": 16, "film_atoms_near_the_least": 7, "near_means_within_angstrom": 0.35}}, "in_the_top_angstrom_of_a_cell_of_the_bare_face": "1 F and 1 K", "area_angstrom2": 111.0, "film_principal_strains": [-0.0077, -0.0278], "angle_as_laid_between_film_shortest_in_plane_bond_and_face_shortest_repeat_degrees": 29.5, "k_mesh": [5, 2, 1], "electron_barrier_with_HSE06_edges_eV": 3.48, "ceramic_HSE06_gap_on_its_mesh_eV": 9.72, "barrier_range_over_the_middle_atoms_eV": 0.38, "barrier_definition": "The bulk's HSE06 conduction edge, lined up on the electrostatic potential at the slab's middle atoms, less the slab's r²SCAN+rVV10 Fermi level. The range is the span of those atoms' line-ups. That span is between single sites of a thin, relaxed slab, and isn't the mean's error. In 173 test designs the innermost atoms alone moved the mean by at most about 0.25 eV.", "bulk_HSE06_and_r2SCAN_edges_seconds_on_16_CPUs": 21, "crystals": ["KMgF₃ is indexed in Pm-3m, with a = 3.962 Å, as DFT relaxed it. It started from the Crystallography Open Database's entry 9006966, which PET-MAD relaxed first."], "structure_relaxed_by_PET_MAD": {"cell_angstrom": [[-5.603, 0.0, 0.0], [0.0, -19.811, 0.0], [0.0, 0.0, 28.574]], "elements": ["F", "F", "F", "F", "F", "K", "K", "K", "K", "K", "Mg", "Mg", "Mg", "Mg", "Mg", "F", "F", "F", "F", "F", "F", "F", "F", "F", "F", "F", "F", "F", "F", "F", "K", "K", "K", "K", "K", "Mg", "Mg", "Mg", "Mg", "Mg", "F", "F", "F", "F", "F", "F", "F", "F", "F", "F", "F", "F", "F", "F", "F", "K", "K", "K", "K", "K", "Mg", "Mg", "Mg", "Mg", "Mg", "F", "F", "F", "F", "F", "F", "F", "F", "F", "F", "Ag", "Ag", "Ag", "Ag", "Ag", "Ag", "Ag", "Ag", "Ag", "Ag", "Ag", "Ag", "Ag", "Ag", "Ag", "Ag", "Ag", "Ag", "Ag", "Ag", "Ag", "Ag", "Ag", "Ag", "Ag", "Ag", "Ag", "Ag", "Ag", "Ag", "Ag", "Ag", "Ag", "Ag", "Ag", "Ag", "Ag", "Ag", "Ag", "Ag", "Ag", "Ag", "Ag", "Ag", "Ag", "Ag", "Ag", "Ag", "Ag", "Ag", "Ag", "Ag", "Ag", "Ag", "Ag", "Ag", "Ag", "Ag", "Ag", "Ag", "Ag", "Ag", "Ag", "Ag"], "positions_angstrom": [[-1.379, -13.869, 5.5], [-1.379, -9.907, 5.5], [-1.379, -5.945, 5.5], [-1.379, -1.983, 5.5], [-1.379, -17.832, 5.5], [-0.12, -15.851, 6.448], [-0.12, -11.889, 6.448], [-0.12, -7.927, 6.448], [-0.12, -3.965, 6.448], [-0.12, -0.002, 6.448], [-2.749, -13.869, 6.76], [-2.749, -9.907, 6.76], [-2.749, -5.945, 6.76], [-2.749, -1.982, 6.76], [-2.749, -17.831, 6.76], [-2.992, -15.85, 6.668], [-2.992, -11.888, 6.668], [-2.992, -7.926, 6.668], [-2.992, -3.963, 6.668], [-2.992, -0.001, 6.668], [-1.559, -13.868, 8.272], [-1.559, -9.906, 8.272], [-1.559, -5.944, 8.272], [-1.559, -1.981, 8.272], [-1.559, -17.83, 8.272], [-4.391, -13.868, 7.838], [-4.391, -9.906, 7.838], [-4.391, -5.944, 7.838], [-4.391, -1.982, 7.838], [-4.391, -17.831, 7.838], [-2.802, -15.848, 9.455], [-2.802, -11.886, 9.455], [-2.802, -7.924, 9.455], [-2.802, -3.962, 9.455], [-2.802, 0.0, 9.455], [0.0, -13.868, 9.455], [0.0, -9.905, 9.455], [0.0, -5.943, 9.455], [0.0, -1.981, 9.455], [0.0, -17.83, 9.455], [0.0, -15.848, 9.455], [0.0, -11.886, 9.455], [0.0, -7.924, 9.455], [0.0, -3.962, 9.455], [0.0, 0.0, 9.455], [-4.08, -13.869, 10.707], [-4.09, -9.906, 10.729], [-4.083, -5.944, 10.716], [-4.085, -1.983, 10.719], [-4.09, -17.83, 10.727], [-1.236, -13.868, 11.081], [-1.24, -9.909, 11.081], [-1.232, -5.941, 11.081], [-1.235, -1.985, 11.081], [-1.241, -17.829, 11.081], [-5.508, -15.854, 12.389], [-5.505, -11.881, 12.392], [-5.501, -7.927, 12.386], [-5.504, -3.963, 12.408], [-5.503, -0.001, 12.387], [-2.846, -13.868, 12.19], [-2.842, -9.906, 12.205], [-2.839, -5.944, 12.193], [-2.84, -1.981, 12.195], [-2.843, -17.829, 12.205], [-2.639, -15.848, 12.306], [-2.639, -11.888, 12.305], [-2.626, -7.927, 12.301], [-2.633, -3.964, 12.311], [-2.631, 0.0, 12.302], [-4.246, -13.87, 13.463], [-4.209, -9.9, 13.515], [-4.21, -5.961, 13.492], [-4.209, -1.972, 13.497], [-4.216, -17.836, 13.509], [-6.204, -1.47, 15.892], [-4.796, -18.796, 15.878], [-6.209, -6.416, 15.892], [-4.796, -3.944, 15.945], [-8.991, -1.471, 15.837], [-7.581, -18.811, 15.882], [-6.229, -11.372, 15.916], [-4.8, -8.905, 15.882], [-8.994, -6.421, 15.834], [-7.582, -3.945, 15.866], [-6.227, -16.327, 15.917], [-4.802, -13.851, 15.857], [-9.001, -11.374, 15.863], [-7.585, -8.887, 15.881], [-8.999, -16.329, 15.865], [-7.587, -13.848, 15.872], [-7.602, -2.32, 18.299], [-6.192, -19.651, 18.308], [-7.603, -7.271, 18.301], [-6.196, -4.797, 18.326], [-4.792, -2.315, 18.315], [-8.999, -19.662, 18.284], [-7.605, -12.227, 18.318], [-6.194, -9.745, 18.322], [-4.79, -7.276, 18.286], [-8.993, -4.805, 18.303], [-7.604, -17.18, 18.322], [-6.193, -14.695, 18.309], [-4.794, -12.23, 18.289], [-8.998, -9.753, 18.301], [-4.794, -17.179, 18.306], [-9.002, -14.706, 18.289], [-8.999, -3.175, 20.721], [-7.598, -0.698, 20.721], [-8.999, -8.127, 20.721], [-7.598, -5.651, 20.721], [-6.197, -3.175, 20.721], [-4.796, -0.698, 20.721], [-8.999, -13.08, 20.721], [-7.598, -10.604, 20.721], [-6.197, -8.127, 20.721], [-4.796, -5.651, 20.721], [-8.999, -18.033, 20.721], [-7.598, -15.556, 20.721], [-6.197, -13.08, 20.721], [-4.796, -10.604, 20.721], [-6.197, -18.033, 20.721], [-4.796, -15.556, 20.721], [-6.197, -1.524, 23.074], [-4.796, -18.858, 23.074], [-6.197, -6.476, 23.074], [-4.796, -4.0, 23.074], [-8.999, -1.524, 23.074], [-7.598, -18.858, 23.074], [-6.197, -11.429, 23.074], [-4.796, -8.953, 23.074], [-8.999, -6.476, 23.074], [-7.598, -4.0, 23.074], [-6.197, -16.382, 23.074], [-4.796, -13.906, 23.074], [-8.999, -11.429, 23.074], [-7.598, -8.953, 23.074], [-8.999, -16.382, 23.074], [-7.598, -13.906, 23.074]]}, "structure_relaxed_by_DFT": {"cell_angstrom": [[-5.603, 0.0, 0.0], [0.0, -19.811, 0.0], [0.0, 0.0, 28.574]], "elements": ["F", "F", "F", "F", "F", "K", "K", "K", "K", "K", "Mg", "Mg", "Mg", "Mg", "Mg", "F", "F", "F", "F", "F", "F", "F", "F", "F", "F", "F", "F", "F", "F", "F", "K", "K", "K", "K", "K", "Mg", "Mg", "Mg", "Mg", "Mg", "F", "F", "F", "F", "F", "F", "F", "F", "F", "F", "F", "F", "F", "F", "F", "K", "K", "K", "K", "K", "Mg", "Mg", "Mg", "Mg", "Mg", "F", "F", "F", "F", "F", "F", "F", "F", "F", "F", "Ag", "Ag", "Ag", "Ag", "Ag", "Ag", "Ag", "Ag", "Ag", "Ag", "Ag", "Ag", "Ag", "Ag", "Ag", "Ag", "Ag", "Ag", "Ag", "Ag", "Ag", "Ag", "Ag", "Ag", "Ag", "Ag", "Ag", "Ag", "Ag", "Ag", "Ag", "Ag", "Ag", "Ag", "Ag", "Ag", "Ag", "Ag", "Ag", "Ag", "Ag", "Ag", "Ag", "Ag", "Ag", "Ag", "Ag", "Ag", "Ag", "Ag", "Ag", "Ag", "Ag", "Ag", "Ag", "Ag", "Ag", "Ag", "Ag", "Ag", "Ag", "Ag", "Ag", "Ag"], "positions_angstrom": [[-1.379, -13.869, 5.5], [-1.379, -9.907, 5.5], [-1.379, -5.945, 5.5], [-1.379, -1.983, 5.5], [-1.379, -17.832, 5.5], [-0.12, -15.851, 6.448], [-0.12, -11.889, 6.448], [-0.12, -7.927, 6.448], [-0.12, -3.965, 6.448], [-0.12, -0.002, 6.448], [-2.749, -13.869, 6.76], [-2.749, -9.907, 6.76], [-2.749, -5.945, 6.76], [-2.749, -1.982, 6.76], [-2.749, -17.831, 6.76], [-2.992, -15.85, 6.668], [-2.992, -11.888, 6.668], [-2.992, -7.926, 6.668], [-2.992, -3.963, 6.668], [-2.992, -0.001, 6.668], [-1.559, -13.868, 8.272], [-1.559, -9.906, 8.272], [-1.559, -5.944, 8.272], [-1.559, -1.981, 8.272], [-1.559, -17.83, 8.272], [-4.391, -13.868, 7.838], [-4.391, -9.906, 7.838], [-4.391, -5.944, 7.838], [-4.391, -1.982, 7.838], [-4.391, -17.831, 7.838], [-2.802, -15.848, 9.455], [-2.802, -11.886, 9.455], [-2.802, -7.924, 9.455], [-2.802, -3.962, 9.455], [-2.802, 0.0, 9.455], [0.0, -13.868, 9.455], [0.0, -9.905, 9.455], [0.0, -5.943, 9.455], [0.0, -1.981, 9.455], [0.0, -17.83, 9.455], [0.0, -15.848, 9.455], [0.0, -11.886, 9.455], [0.0, -7.924, 9.455], [0.0, -3.962, 9.455], [0.0, 0.0, 9.455], [-4.053, -13.867, 10.66], [-4.062, -9.903, 10.675], [-4.055, -5.942, 10.67], [-4.056, -1.982, 10.67], [-4.061, -17.831, 10.674], [-1.229, -13.867, 11.065], [-1.231, -9.906, 11.064], [-1.221, -5.94, 11.066], [-1.222, -1.984, 11.065], [-1.232, -17.829, 11.064], [-5.524, -15.858, 12.409], [-5.523, -11.876, 12.409], [-5.516, -7.923, 12.408], [-5.51, -3.962, 12.422], [-5.517, -0.002, 12.407], [-2.848, -13.867, 12.181], [-2.845, -9.903, 12.188], [-2.836, -5.943, 12.18], [-2.837, -1.981, 12.181], [-2.846, -17.832, 12.189], [-2.662, -15.849, 12.237], [-2.661, -11.885, 12.236], [-2.648, -7.923, 12.229], [-2.648, -3.962, 12.237], [-2.649, -0.001, 12.23], [-4.281, -13.867, 13.402], [-4.244, -9.895, 13.449], [-4.233, -5.953, 13.438], [-4.233, -1.971, 13.44], [-4.248, -17.839, 13.446], [-6.217, -1.473, 15.835], [-4.8, -18.802, 15.838], [-6.219, -6.422, 15.832], [-4.81, -3.952, 15.903], [-9.0, -1.476, 15.809], [-7.584, -18.811, 15.82], [-6.215, -11.377, 15.872], [-4.801, -8.913, 15.843], [-9.0, -6.428, 15.807], [-7.593, -3.949, 15.821], [-6.214, -16.33, 15.875], [-4.798, -13.858, 15.818], [-8.987, -11.382, 15.834], [-7.584, -8.896, 15.823], [-8.986, -16.333, 15.837], [-7.582, -13.853, 15.826], [-7.605, -2.324, 18.225], [-6.193, -19.656, 18.227], [-7.608, -7.276, 18.223], [-6.203, -4.804, 18.245], [-4.797, -2.315, 18.23], [-9.0, -19.66, 18.205], [-7.603, -12.233, 18.242], [-6.198, -9.75, 18.241], [-4.798, -7.275, 18.206], [-9.0, -4.804, 18.223], [-7.601, -17.189, 18.242], [-6.192, -14.699, 18.233], [-4.793, -12.229, 18.214], [-9.0, -9.752, 18.219], [-4.792, -17.179, 18.226], [-8.999, -14.705, 18.213], [-9.0, -3.171, 20.597], [-7.599, -0.694, 20.597], [-9.0, -8.123, 20.597], [-7.599, -5.647, 20.597], [-6.198, -3.171, 20.597], [-4.798, -0.694, 20.597], [-9.0, -13.076, 20.597], [-7.599, -10.6, 20.597], [-6.198, -8.123, 20.597], [-4.798, -5.647, 20.597], [-9.0, -18.029, 20.597], [-7.599, -15.552, 20.597], [-6.198, -13.076, 20.597], [-4.798, -10.6, 20.597], [-6.198, -18.029, 20.597], [-4.798, -15.552, 20.597], [-6.198, -1.52, 22.95], [-4.798, -18.854, 22.95], [-6.198, -6.472, 22.95], [-4.798, -3.996, 22.95], [-9.0, -1.52, 22.95], [-7.599, -18.854, 22.95], [-6.198, -11.425, 22.95], [-4.798, -8.949, 22.95], [-9.0, -6.472, 22.95], [-7.599, -3.996, 22.95], [-6.198, -16.378, 22.95], [-4.798, -13.901, 22.95], [-9.0, -11.425, 22.95], [-7.599, -8.949, 22.95], [-9.0, -16.378, 22.95], [-7.599, -13.901, 22.95]]}, "run_times": ["search of a film's placings with PET-MAD (139 atoms): 89 s on 16 vCPUs (AMD EPYC).", "r²SCAN+rVV10 relaxation of a slab, 5 runs (64 to 139 atoms): 39 to 496 s each on 16 vCPUs (AMD EPYC, Intel Xeon).", "r²SCAN+rVV10 levels of a slab (139 atoms): 199 s on 16 vCPUs (AMD EPYC)."]}